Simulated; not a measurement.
{"formula": "C14H15N3", "space_group": "Cc", "property": "relaxed structure and formation energy", "method": {"name": "r²SCAN+rVV10", "program": "dft", "known_error": "On molecular and organic crystals with hydrogen in our tests, none with a Hubbard U, it put 14 formation energies 0.1 eV per atom below their measured enthalpies, and made volumes 5% too small, on average. Its competing phases and elements may have used any of our builds. Put on one zero, their energies agreed within 0.13 meV per atom in nine of ten, but about one magnetic run in fifty ended in another state."}, "notes": ["The hull is built from a list of measured and predicted phases of these elements, in the same method. Most of those were relaxed by a learned potential and then loosely by DFT, which in a few left the potential's cell as it was.", "The formation energy leaves out zero-point energy, which matters with so much hydrogen, and in our tests those of compounds rich in N–H bonds lay 0.06 to 0.19 eV per atom below their measured enthalpies.", "The cohesive energy is relative to free atoms, and not to free molecules.", "An organic compound can lie far above the hull and still keep, since its bonds change only over high barriers.", "The groups are judged by their atoms' distances, and leave out bonds to metals.", "A label such as C1 counts that element's sites, in the structure's order.", "The formation energy is relative to graphite, H₂ molecules and N₂ molecules.", "Our list of phases has no other structure of this formula, so none was compared.", "In a crystal of molecules, the gap in r²SCAN+rVV10 was typically 35 to 45% narrower than by G₀W₀ in our tests."], "values": {"formation_energy_eV_per_atom": -0.039, "energy_above_hull_meV_per_atom": 158, "cohesive_energy_eV_per_atom": 4.96, "band_gap_eV": 3.61, "gap_is_direct": false, "least_direct_gap_eV": 3.66, "density_g_per_cm3": 1.32, "volume_Å3_per_atom": 8.83, "magnetic_order": "none", "covalent_groups_of_non_metals_per_formula_unit": {"C14H15N3": 1}, "dimensions_of_bonding": 0, "is_polar": true, "nearest_neighbours_Å": {"H–N": 1.01, "C–H": 1.08, "C–N": 1.31}, "neighbours": {"C1": "3 N (1 at 1.31, 1 at 1.36 and 1 at 1.37 Å)", "C2, C3, C5, C6, C7, C9, C10, C12, C13 and C14": "1 H at 1.08 to 1.09 Å and 2 C at 1.39 to 1.41 Å (C–C–C 119 to 121°)", "C4 and C8": "1 N at 1.39 to 1.40 Å and 2 C at 1.40 to 1.41 Å", "C11": "3 H at 1.09 Å and 1 N at 1.45 Å", "H1, H3, H4, H5, H6, H7, H8, H9, H10, H11, H12, H14 and H15": "1 C at 1.08 to 1.09 Å", "H2": "1 N at 1.04 Å, facing 1 N at 1.84 Å (N–H···N 166°)", "H13": "1 N at 1.01 Å, facing 1 N at 2.84 Å (N–H···N 130°, beyond van der Waals contact)", "N1": "2 C at 1.31 and 1.39 Å (123° apart)", "N2 and N3": "1 H at 1.01 to 1.04 Å and 2 C at 1.36 to 1.45 Å (C–N–C 123 to 128°)"}, "lowest_mixture_of_other_formulas": [{"formula": "C", "share_of_atoms": 0.391}, {"formula": "NH3", "space_group": "P2_13", "share_of_atoms": 0.375, "formation_energy_eV_per_atom": -0.365, "structure_is_from": "the Materials Project"}, {"formula": "CH4", "space_group": "I-43m", "share_of_atoms": 0.234, "formation_energy_eV_per_atom": -0.258, "structure_is_from": "the Materials Project"}], "energy_above_that_mixture_meV_per_atom": 158}, "structure": {"cell": {"a": 10.809, "b": 12.367, "c": 9.298, "beta": 114.61}, "sites": [["C", "4a", 0, 0.0249, 0], ["C", "4a", 0, 0.2653, 0.0365], ["C", "4a", 0.0344, 0.373, 0.073], ["C", "4a", 0.0515, 0.185, 0.1536], ["C", "4a", 0.1235, 0.4034, 0.2254], ["C", "4a", 0.1404, 0.2167, 0.3069], ["C", "4a", 0.1768, 0.3245, 0.3413], ["C", "4a", 0.1951, 0.0919, 0.9493], ["C", "4a", 0.2299, 0.1271, 0.8275], ["C", "4a", 0.2932, 0.0955, 0.1056], ["C", "4a", 0.3245, 0.4074, 0.0218], ["C", "4a", 0.361, 0.1622, 0.8609], ["C", "4a", 0.4228, 0.134, 0.1377], ["C", "4a", 0.4581, 0.1664, 0.0167], ["H", "4a", 0.0602, 0.3055, 0.5434], ["H", "4a", 0.0297, 0.007, 0.7975], ["H", "4a", -0.009, 0.4347, -0.0174], ["H", "4a", 0.1508, 0.4876, 0.2526], ["H", "4a", 0.1532, 0.1251, 0.7065], ["H", "4a", 0.1833, 0.1553, 0.3979], ["H", "4a", 0.2478, 0.3467, 0.4601], ["H", "4a", 0.2693, 0.0664, 0.2007], ["H", "4a", 0.2721, 0.4793, 0.0354], ["H", "4a", 0.2503, 0.3504, 0.9432], ["H", "4a", 0.3876, 0.1857, 0.7647], ["H", "4a", 0.3748, 0.3687, 0.1376], ["H", "4a", 0.4336, 0.3837, 0.88], ["H", "4a", 0.4309, 0.2578, 0.4176], ["H", "4a", 0.498, 0.1368, 0.2592], ["N", "4a", 0.0096, 0.0776, 0.1261], ["N", "4a", 0.0647, 0.0484, 0.9043], ["N", "4a", 0.4185, 0.4366, 0.9539]], "relaxed_in": "r²SCAN+rVV10", "before_relaxation": {"source": "a measured one from the Crystallography Open Database", "space_group": "Cc", "cell": {"a": 11.212, "b": 12.757, "c": 9.281, "beta": 112.21}, "sites": [["C", "4a", 0, 0.0301, 0], ["C", "4a", 0.0037, 0.261, 0.0386], ["C", "4a", 0.0401, 0.364, 0.0776], ["C", "4a", 0.0519, 0.1837, 0.1504], ["C", "4a", 0.1251, 0.3928, 0.2196], ["C", "4a", 0.1357, 0.2127, 0.2946], ["C", "4a", 0.1726, 0.3143, 0.3316], ["C", "4a", 0.1874, 0.0924, 0.9396], ["C", "4a", 0.2211, 0.1342, 0.8226], ["C", "4a", 0.2798, 0.0872, 0.0886], ["C", "4a", 0.3311, 0.4161, 0.0236], ["C", "4a", 0.3461, 0.1639, 0.8546], ["C", "4a", 0.4046, 0.1229, 0.1176], ["C", "4a", 0.4341, 0.1615, 0.0006], ["H", "4a", 0.0101, 0.31, 0.5256], ["H", "4a", 0.0171, 0.034, 0.7936], ["H", "4a", 0.0201, 0.412, 0.0036], ["H", "4a", 0.1571, 0.471, 0.2456], ["H", "4a", 0.1651, 0.134, 0.7236], ["H", "4a", 0.1721, 0.163, 0.3666], ["H", "4a", 0.2321, 0.322, 0.4356], ["H", "4a", 0.2441, 0.051, 0.1656], ["H", "4a", 0.2821, 0.473, 0.0276], ["H", "4a", 0.2861, 0.372, 0.9566], ["H", "4a", 0.3631, 0.188, 0.7756], ["H", "4a", 0.3801, 0.375, 0.1156], ["H", "4a", 0.4311, 0.4, 0.8676], ["H", "4a", 0.4461, 0.252, 0.4326], ["H", "4a", 0.4711, 0.119, 0.2296], ["N", "4a", 0.0097, 0.0787, 0.1234], ["N", "4a", 0.0616, 0.0523, 0.8999], ["N", "4a", 0.4236, 0.4421, 0.9533]]}}, "measured": ["The calculation began from the structure of COD 4116750 (Journal of the American Chemical Society, 1998, doi:10.1021/ja9806534)."], "notes_on_the_results": {"notes": ["DFT reaches this structure both by itself and after a learned potential has taken the relaxation's first steps. No distortion of lower symmetry was looked for, except any that an order of spins or orbitals brings, so the crystal may be unstable against one.", "Its volume ends 8% smaller than in the measured structure from which it began. The calculation leaves out thermal and zero-point expansion.", "The strongest bonds, judged by their lengths, form separate C₁₄H₁₅N₃ groups, and the shortest contact between those is H–N at 1.84 Å. Between atoms other than H it is N–N at 2.86 Å.", "No moments survive from a start with parallel spins.", "The band gap is indirect, from the zone-boundary point k = (0, 1, 0) to the zone-boundary point k = (0.5, 0.5, −0.5). The least direct gap lies at the zone-boundary point k = (0.5, 0.5, −0.5). Here k is in the reciprocal axes of the conventional cell."]}, "run_times": {"relaxation_and_ground_state": ["The learned potential PET-MAD, first guess at the structure, which DFT may not use (64 atoms): 52 s on 4 vCPUs (AMD EPYC).", "r²SCAN+rVV10 single point, 2 runs (64 atoms, 18 k-points, spin-polarised): 18 to 20 s each on 16 vCPUs (AMD EPYC).", "r²SCAN+rVV10 relaxation, 4 runs (64 atoms): from 16 s (3×3×3 k-mesh, 2 steps) to 46 s (18 k-points, 13 steps) on 16 vCPUs, summing to 1.9 min.", "r²SCAN+rVV10 single point with band energies, 3 runs (64 atoms, 3×3×3 k-mesh): from 16 s (bands at 15 k-points) to 32 s (bands at 61 k-points) on 16 vCPUs (AMD EPYC), summing to 78 s.", "Together these used 65 vCPU-minutes."]}}